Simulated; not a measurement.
{"material": "amorphous In₄₄Sn₂₉Zn₂₁W₆ oxide", "family": "amorphous oxide semiconductors", "design": {"base": "In", "second": "Zn", "second_percent": 21, "third": "Sn", "third_percent": 29, "fourth": "W", "fourth_percent": 6}, "nominal_atomic_percent": {"In": 16.73, "O": 61.98, "Sn": 11.03, "W": 2.28, "Zn": 7.98}, "method": "One cell of this glass, which learned potentials quenched from the melt and DFT then relaxed. One cell's values scatter about the glass's. Springs kept the hot anions from pairing. So fast a quench leaves more disorder than a real glass has, and the composition may really crystallise or unmix. VASP then calculated the cells in r²SCAN+rVV10 at one k-point, without spin. A cell counts as relaxed if no force is over 0.15 eV/Å. A learned potential proposes how the ions follow a strain or a field, and directions in which it slides are pinned. That can leave one cell's modulus a fifth too high. The moduli are Voigt's averages, an upper bound. Neighbours are counted within 1.32 times the cation's usual distance to its three nearest anions, and their means are over the cations. The mean bond length averages each kind of bond's median. The formation energy is from the elements' crystals and molecules, whose runs had their own cutoff and k-meshes, with no correction. The electrons' responses are plain r²SCAN's. ε∞ is from our DFT code, by perturbation theory on a 3×3×3 mesh, with the cells as VASP had relaxed them. The ions' part of κ is VASP's, with Born charges from a finite field at one k-point. The spectrum is VASP's, of independent electrons on a 3×3×3 mesh, with the empty bands raised by HSE06's shift. Tauc's line is fitted where α is 30,000 to 200,000 per cm, and no gap is given where it ends well below the cells' lowest transitions. The index is at 633 nm, from our DFT code's ε∞, with that spectrum's dispersion.", "check_against_measurements": {"summary": "Against measurements on dense films and bulk glasses of oxides and oxynitrides, this method's mean error, and its root-mean-square error in a change, were: density 1% low and 5% (45 cases); Young's modulus 18% low and 21% (29 cases); index 1% high and 3% (34 cases); dielectric constant κ 3% low and 37% (76 cases); Tauc gap 13% low and 23% (31 cases, and 1 with no value). Over amorphous materials of all sorts, they were 1% high and 2% for 50 bond lengths, and 1% high and 13% for 53 coordination numbers. No formation energy or thermal conductivity was compared. Those cases had ε∞ from VASP's finite field at one k-point, so the index and κ with our DFT code's ε∞ haven't been compared with measurements.", "properties": {"density": {"bar": "met", "least_change_taken_as_resolved": "12%"}, "Young's modulus": {"bar": "missed, with an error in a change of 21% (23% among films), against a bar of 11% and 64% for predicting no change", "least_change_taken_as_resolved": "26%"}, "refractive index": {"bar": "missed, with an error in a change of 4.1% among films, against a bar of 3.5% and 19% for predicting no change", "least_change_taken_as_resolved": "7%"}, "dielectric constant κ": {"bar": "missed, with an error in a change of 37% (45% among films), against a bar of 15% and 90% for predicting no change", "least_change_taken_as_resolved": "57%"}, "mean bond length": {"bar": "missed, with an error in a change of 2.7% among films, against a bar of 2% and 22% for predicting no change", "least_change_taken_as_resolved": "4%"}, "mean coordination number": {"bar": "missed, with an error in a change of 13% (15% among films), against a bar of 10% and 69% for predicting no change", "least_change_taken_as_resolved": "17%"}}}, "atoms_in_the_cell": {"In": 16, "O": 60, "Sn": 11, "W": 2, "Zn": 8}, "density_g_per_cm3": 6.589, "youngs_modulus_gpa": 83.847, "mean_coordination": 5.324, "mean_bond_length_angstrom": 2.076, "formation_energy_ev_per_atom": -1.786, "static_dielectric_constant": 18.602, "refractive_index": 2.137, "bulk_modulus_gpa": 97.873, "shear_modulus_gpa": 30.889, "electronic_dielectric_constant": 4.335, "hse06_gap_between_levels_at_gamma_ev": 2.545, "failures": [], "structure_from_the_learned_potential": {"cubic_cell_side_angstrom": 10.809, "positions_angstrom": {"In": [[0.443, 4.424, 7.169], [10.293, 6.306, 4.597], [4.409, 4.716, 5.15], [2.106, 5.787, 2.299], [10.135, 1.356, 7.671], [2.289, 0.125, 0.615], [6.157, 9.714, 0.707], [5.185, 4.811, 1.394], [9.794, 7.441, 7.784], [7.079, 0.558, 8.523], [2.871, 2.211, 7.078], [1.818, 3.13, 10.403], [4.25, 9.714, 8.533], [7.5, 4.984, 4.442], [7.062, 8.425, 6.312], [8.377, 4.372, 10.391]], "O": [[9.468, 4.642, 5.555], [4.557, 9.366, 4.1], [0.677, 3.077, 3.678], [9.459, 6.056, 0.265], [8.01, 2.835, 3.832], [3.971, 6.658, 1.695], [6.649, 2.525, 9.58], [0.411, 10.017, 3.636], [5.0, 8.314, 10.17], [8.433, 4.219, 8.381], [6.435, 7.038, 5.016], [5.453, 1.191, 5.032], [1.159, 4.773, 0.648], [3.1, 3.096, 5.077], [3.259, 0.2, 7.131], [9.008, 2.937, 0.997], [10.594, 5.701, 8.602], [1.298, 7.688, 7.554], [6.416, 8.122, 2.16], [5.977, 2.815, 1.441], [4.07, 3.912, 10.624], [2.885, 0.874, 3.711], [6.288, 4.227, 5.902], [9.005, 0.023, 8.954], [7.595, 1.906, 7.014], [5.645, 5.271, 3.366], [7.154, 0.382, 3.168], [8.657, 6.13, 3.176], [5.502, 0.129, 9.746], [4.615, 3.181, 7.835], [0.75, 6.903, 3.208], [10.502, 8.353, 9.555], [0.012, 2.438, 9.409], [2.796, 9.315, 1.772], [2.532, 9.474, 9.772], [2.027, 8.551, 5.147], [5.796, 5.431, 8.756], [3.501, 6.541, 4.456], [3.087, 1.475, 9.991], [2.723, 6.396, 9.718], [4.751, 0.418, 1.34], [0.132, 10.773, 0.383], [3.887, 8.175, 7.086], [7.646, 8.412, 10.591], [7.898, 0.287, 0.599], [2.157, 3.881, 8.44], [8.101, 10.007, 5.489], [9.563, 1.168, 5.383], [6.907, 5.69, 0.522], [0.166, 10.313, 7.075], [9.417, 8.65, 1.636], [7.772, 7.482, 7.963], [5.983, 9.966, 7.258], [1.34, 7.509, 0.841], [3.252, 4.023, 2.676], [1.911, 2.016, 1.553], [9.696, 7.955, 5.756], [1.197, 5.824, 5.815], [0.737, 2.492, 6.596], [3.548, 5.639, 6.852]], "Sn": [[9.314, 9.646, 10.664], [7.457, 1.129, 5.088], [7.656, 1.86, 1.977], [4.974, 1.95, 10.63], [0.512, 6.336, 10.317], [5.114, 7.44, 3.552], [6.619, 3.69, 7.805], [3.858, 4.968, 8.739], [3.223, 7.919, 0.216], [10.146, 9.943, 5.277], [8.133, 7.095, 1.477]], "W": [[2.528, 7.268, 6.267], [2.32, 2.555, 3.342]], "Zn": [[6.567, 7.076, 9.475], [9.914, 2.931, 4.733], [2.5, 9.71, 3.701], [5.078, 0.382, 3.257], [4.569, 10.453, 5.82], [0.405, 8.587, 2.299], [10.09, 1.637, 0.147], [1.117, 9.417, 8.469]]}}, "structure_relaxed_by_dft": {"cubic_cell_side_angstrom": 10.796, "positions_angstrom": {"In": [[0.384, 4.415, 7.195], [10.288, 6.287, 4.597], [4.405, 4.702, 5.13], [2.13, 5.772, 2.332], [10.097, 1.356, 7.655], [2.3, 0.125, 0.617], [6.146, 9.709, 0.71], [5.189, 4.805, 1.38], [9.777, 7.466, 7.79], [7.078, 0.549, 8.521], [2.842, 2.214, 7.078], [1.808, 3.132, 10.39], [4.247, 9.695, 8.519], [7.493, 4.962, 4.435], [7.002, 8.416, 6.311], [8.395, 4.389, 10.359]], "O": [[9.452, 4.631, 5.556], [4.56, 9.351, 4.105], [0.681, 3.111, 3.657], [9.464, 6.054, 0.298], [8.0, 2.833, 3.822], [3.983, 6.647, 1.688], [6.643, 2.515, 9.553], [0.405, 10.005, 3.618], [5.003, 8.298, 10.153], [8.443, 4.205, 8.345], [6.403, 7.01, 5.022], [5.45, 1.193, 5.018], [1.176, 4.778, 0.661], [3.083, 3.088, 5.079], [3.233, 0.201, 7.132], [8.995, 2.955, 0.992], [10.55, 5.713, 8.618], [1.313, 7.672, 7.579], [6.404, 8.113, 2.158], [5.973, 2.814, 1.423], [4.063, 3.907, 10.605], [2.869, 0.858, 3.724], [6.278, 4.198, 5.888], [9.003, 0.013, 8.949], [7.619, 1.887, 7.002], [5.651, 5.261, 3.354], [7.146, 0.374, 3.149], [8.642, 6.139, 3.189], [5.49, 0.125, 9.738], [4.604, 3.163, 7.828], [0.75, 6.886, 3.205], [10.496, 8.354, 9.559], [10.792, 2.454, 9.39], [2.847, 9.303, 1.768], [2.539, 9.465, 9.764], [2.009, 8.542, 5.154], [5.8, 5.411, 8.746], [3.472, 6.519, 4.426], [3.072, 1.478, 9.955], [2.731, 6.391, 9.711], [4.725, 0.44, 1.328], [0.148, 10.768, 0.39], [3.903, 8.166, 7.061], [7.642, 8.418, 10.583], [7.897, 0.304, 0.592], [2.139, 3.894, 8.423], [8.08, 9.97, 5.474], [9.557, 1.141, 5.334], [6.91, 5.687, 0.512], [0.153, 10.299, 7.063], [9.398, 8.653, 1.655], [7.75, 7.484, 7.955], [5.968, 9.979, 7.25], [1.347, 7.519, 0.85], [3.286, 3.997, 2.671], [1.926, 2.016, 1.55], [9.716, 7.94, 5.755], [1.197, 5.805, 5.835], [0.703, 2.491, 6.576], [3.577, 5.642, 6.834]], "Sn": [[9.313, 9.644, 10.667], [7.452, 1.11, 5.072], [7.647, 1.873, 1.974], [4.96, 1.955, 10.599], [0.519, 6.34, 10.321], [5.101, 7.426, 3.545], [6.616, 3.674, 7.787], [3.854, 4.963, 8.723], [3.228, 7.909, 0.219], [10.131, 9.916, 5.261], [8.123, 7.095, 1.485]], "W": [[2.515, 7.249, 6.269], [2.324, 2.547, 3.342]], "Zn": [[6.561, 7.064, 9.473], [9.926, 2.916, 4.739], [2.49, 9.677, 3.689], [5.062, 0.372, 3.244], [4.533, 10.455, 5.805], [0.397, 8.565, 2.298], [10.063, 1.636, 0.14], [1.126, 9.431, 8.456]]}}, "run_times": ["r²SCAN response to a field in our DFT code, 4 runs (97 to 102 atoms): 29 to 33 s each on one H100."]}